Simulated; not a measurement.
{"formula": "MgCoGa3", "space_group": "Pnma", "property": "electric field gradients and quadrupole couplings", "method": {"name": "r²SCAN", "program": "dft", "known_error": "In our tests on 74 crystals, 83 quadrupole couplings of various elements lay typically 10% from the measured ones, and within 25% four times in five, though small ones can be far off."}, "notes": ["The gradients are for atoms at rest. Vzz is the tensor's principal value of largest size. A coupling is the size of eQVzz/h, for the isotope's tabulated quadrupole moment Q (Stone, IAEA, INDC(NDS)-0833, 2021). A site's number counts its element's sites in the structure's order.", "The remaining notes are on the crystal's structure and ground state.", "r²SCAN puts the magnetic metals Cr, Fe and Co too low in energy beside many of their compounds, so one that has been made can seem unstable, most of all where that element is among its competing phases."], "caution": "Some of these results are doubtful; see the notes after them.", "values": {"sites": {"Mg": {"Vzz_1e21_V_per_m2": 1.0, "asymmetry": 0.29, "isotope": "25Mg", "quadrupole_coupling_size_MHz": 4.79, "highest_NQR_line_MHz": 1.41}, "Co": {"Vzz_1e21_V_per_m2": -1.5, "asymmetry": 0.8, "isotope": "59Co", "quadrupole_coupling_size_MHz": 15.2, "highest_NQR_line_MHz": 3.04}, "Ga1": {"Vzz_1e21_V_per_m2": 5.04, "asymmetry": 0.8, "Vzz_axis": "towards a neighbouring Ga", "isotope": "69Ga", "quadrupole_coupling_size_MHz": 20.8, "highest_NQR_line_MHz": 11.5}, "Ga2": {"Vzz_1e21_V_per_m2": 5.99, "asymmetry": 0.77, "Vzz_axis": "at 85° to its shortest bond (to Co)", "isotope": "69Ga", "quadrupole_coupling_size_MHz": 24.7, "highest_NQR_line_MHz": 13.5}, "Ga3": {"Vzz_1e21_V_per_m2": -15.6, "asymmetry": 0.05, "Vzz_axis": "towards a neighbouring Co", "isotope": "69Ga", "quadrupole_coupling_size_MHz": 64.7, "highest_NQR_line_MHz": 32.3}}}, "structure": {"cell": {"a": 8.084, "b": 3.827, "c": 10.27}, "sites": [["Mg", "4c", 0.1805, 0.25, 0.0102], ["Co", "4c", 0.1376, 0.25, 0.6439], ["Ga", "4c", 0.0472, 0.25, 0.4194], ["Ga", "4c", 0.334, 0.25, 0.2865], ["Ga", "4c", 0.4158, 0.25, 0.7081]], "relaxed_in": "r²SCAN", "starting_structure": "a calculated one from the Alexandria database"}, "ground_state": {"method": "r²SCAN", "program": "dft", "energy_above_hull_meV_per_atom": 85, "magnetic_order": "none"}, "notes_on_the_results": {"notes": ["By Löwdin's projections, Ga1's p orbital along the axis of Vzz holds 0.75 electrons, and the two across it 0.82 each on average; Ga2's p orbital along the axis of Vzz holds 0.73 electrons, and the two across it 0.83 each on average; Ga3's p orbital along the axis of Vzz holds 0.96 electrons, and the two across it 0.72 each on average. These counts move charge from anions to cations, so they compare only between sites with like neighbours, and to about 0.03 electron. In our tests such counts followed large changes of a gradient, but not always those of about 10%.", "At Mg and Co, a coarser mesh of k-points may change the gradient by up to a quarter, or by 0.04 × 10²¹ V/m² where it is small.", "Where the asymmetry is near 1, Vzz's sign and axis say little.", "The remaining notes are on the crystal's structure and ground state.", "Started from a learned potential's guess instead, DFT relaxes the crystal into another form, with space group Pnma and 15.81 Å³ per atom, which is 4 meV per atom lower."]}, "run_times": {"this_property": ["r²SCAN single point with electric field gradients, 2 runs (20 atoms): 36 s (280 k-points) and 55 s (576 k-points) on 16 vCPUs (Intel Xeon).", "r²SCAN single point (20 atoms, 300 k-points): 65 s on 16 vCPUs (Intel Xeon).", "Together these used 42 vCPU-minutes."]}}